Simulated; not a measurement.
{"formula": "La3TaO7", "space_group": "Cmcm", "property": "effective masses", "method": {"name": "r²SCAN without spin–orbit coupling or phonons, as the bare bands' conductivity masses, averaged over each edge's carriers at 300 K", "program": "The DFT code and BoltzTraP2 26.3.1", "known_error": "In our tests against HSE06 with spin–orbit coupling, r²SCAN's mean masses were 8% off for the electrons of 12 semiconductors and 13% off for the holes of nine, which were mostly too light."}, "notes": ["A carrier's mass is the harmonic mean over directions.", "The distance to the next band is the least at one k-point, among the states within 0.1 eV of the edge.", "Spin–orbit coupling on its heavy atoms can change the masses markedly.", "Coordinates of k are in the reciprocal axes of the conventional cell.", "The remaining notes are on the crystal's structure and ground state.", "In a wide-gap oxide of Ti, V, Nb, Ta, Mo or W, the gap in r²SCAN is typically 0 to 15% below the measured edge of absorption, by our tests."], "caution": "Some of these results are doubtful; see the notes after them.", "structure": {"cell": {"a": 11.198, "b": 7.58, "c": 7.778}, "sites": [["La", "4a", 0, 0, 0], ["La", "8g", 0.2269, 0.2982, 0.25], ["Ta", "4b", 0, 0.5, 0], ["O", "4c", 0, 0.4375, 0.25], ["O", "8g", 0.1301, 0.0246, 0.25], ["O", "16h", 0.1242, 0.315, 0.533]], "relaxed_in": "r²SCAN", "starting_structure": "a calculated one from the Materials Project"}, "values": {"electron_mass_mₑ": 1.9, "electron_masses_by_direction_mₑ": {"along c": 0.74, "along a": 8.9, "along b": 11}, "electron_density_of_states_mass_mₑ": 5.7, "effective_density_of_conduction_states_at_300_K_per_cm3": 3.4e+20, "conduction_bottom_at": "zone-boundary point k = (0.5, 0.5, 0)", "distance_to_the_next_conduction_band_eV": 0.29, "hole_mass_mₑ": 2.2, "hole_masses_by_direction_mₑ": {"along b": 1.1, "along a": 3.8, "along c": 5.6}, "hole_density_of_states_mass_mₑ": 3.0, "effective_density_of_valence_states_at_300_K_per_cm3": 1.3e+20, "valence_top_at": "zone-boundary point k = (1, 0, 0)", "distance_to_the_next_valence_band_eV": 0.02}, "ground_state": {"method": "r²SCAN", "program": "dft", "energy_above_hull_meV_per_atom": 0, "magnetic_order": "none"}, "notes_on_the_results": {"notes": ["With spin–orbit coupling the conduction bottom is at Γ, so the electrons' masses may differ from these.", "The remaining notes are on the crystal's structure and ground state.", "Learned potentials relaxed some other structures of this formula and put them higher, and DFT didn't calculate them, so one may still be lower."]}, "run_times": {"this_property": ["r²SCAN single point with band energies, 5 runs (22 atoms, 36 k-points): from 10 s (bands at 39 k-points) to 62 s (bands at 320 k-points) on 16 vCPUs, summing to 3.0 min.", "BoltzTraP2, band interpolation and Boltzmann transport (22 atoms, 8 bands, 492 irreducible k-points): 8 s on 4 vCPUs (AMD EPYC).", "Together these used 49 vCPU-minutes."]}}